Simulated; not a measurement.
{"material": "amorphous Zr₀.₆Ga₀.₄O₁.₈ on 4H-SiC", "family": "amorphous insulators on GaN and silicon carbide", "design": {"channel": "4H-SiC", "host": "Zr", "guest": "Ga", "share": 0.4, "nitrogen": 0}, "what": "one periodic stack of amorphous Zr₀.₆Ga₀.₄O₁.₈ and 4H-SiC(0001), with two interfaces", "formula": "Ga14Zr21C120H24O75Si120", "method": "Quenched from the melt with the learned potential PET-MAD, and partly relaxed in r²SCAN with the channel's inner planes held. The barriers use this stack's line-up, HSE06 edges for the channel, and dielectric-dependent PBE0 edges for the vibrating glass. The channel is two mirrored halves, whose backs are capped with hydrogen and face each other across a gap.", "check_against_measurements": {"summary": "Barriers for holes were compared with 18 photoemission values from three groups, mostly of simple oxides on GaN. A change of insulator within one group's values was 0.63 eV off, against 1.03 eV for predicting no change, but among the metal oxides alone it was hardly better than predicting no change. Barriers for electrons failed the same check (1.6 eV off, no better than no change), and oxynitrides, the interface's own dipole and the other properties are unchecked.", "properties": {"barrier for holes": {"bar": "missed, with an error in a change of 0.63 eV, where 0.5 was allowed and predicting no change gives 1.03", "least_change_taken_as_resolved": "0.65 eV"}}, "failed": {"barrier for electrons": "an error in a change of 1.63 eV, against a bar of 0.50 and 1.60 for predicting no change"}}, "known_limit": "Against 12 measured cases on GaN and SiC, ten of this method's conduction edges were within about 0.8 eV, as often high as low. MgO's was about 3 eV too low, and that of an oxide of Al and Ti 1.5 eV too high. So a change in the barrier for electrons between insulators was no better than predicting none.", "caveats": ["By our own rule, a cell is partly crystallised if its cations' strongest Bragg peak is over half a perfect crystal's. Glassy ones have 0.15 to 0.4 of it, and some lie between.", "The hybrid's gaps of these glasses can miss those of real films by about 2 eV either way. Silica's is 9.9 eV against a measured 8.9 (Afanas'ev and Stesmans, 2000), and MgO's barriers on GaN are 2.3 eV for holes and 0.1 for electrons, against a measured 1.2 and 2.8 (Supardan and colleagues, 2019)."], "quench_ps": 14.1, "partly_crystallised": false, "strongest_bragg_peak_of_the_cations": 0.219, "barriers_ev": {"electrons": 0.437, "holes": 1.95}, "r2scan_gap_at_one_k_point_ev": 2.783, "largest_force_left_ev_angstrom": 0.038, "structure_from_learned_potential": {"lattice_angstrom": [[9.228, 5.328, 0.0], [-9.228, 5.328, 0.0], [0.0, 0.0, 43.381]], "sites_fractional": [["Si", 0.0027, 0.5061, 0.6332], ["Si", 0.17, 0.8384, 0.6324], ["Si", 0.0041, 0.0066, 0.6321], ["Si", 0.1691, 0.3383, 0.632], ["Si", 0.3334, 0.6716, 0.632], ["Si", 0.3364, 0.1712, 0.6299], ["Si", 0.4998, 0.5044, 0.632], ["Si", 0.6733, 0.8384, 0.6313], ["Si", 0.5025, 0.0066, 0.6301], ["Si", 0.6708, 0.3377, 0.6317], ["Si", 0.8348, 0.67, 0.6319], ["Si", 0.8346, 0.1722, 0.6318], ["C", 0.1678, 0.6707, 0.6177], ["C", 0.3344, 0.0026, 0.6164], ["C", 0.1684, 0.1712, 0.6168], ["C", 0.3349, 0.5053, 0.6174], ["C", 0.5034, 0.8365, 0.6177], ["C", 0.504, 0.3396, 0.6175], ["C", 0.6679, 0.6697, 0.6174], ["C", 0.8369, 0.0054, 0.6175], ["C", 0.6693, 0.1714, 0.6165], ["C", 0.8369, 0.5048, 0.6175], ["C", 0.0022, 0.8378, 0.6182], ["C", 0.0016, 0.3386, 0.618], ["Si", 0.1665, 0.667, 0.574], ["Si", 0.3331, 0.9999, 0.5734], ["Si", 0.1665, 0.1672, 0.5736], ["Si", 0.3335, 0.5009, 0.5739], ["Si", 0.5005, 0.8334, 0.5738], ["Si", 0.5009, 0.3348, 0.5738], ["Si", 0.6666, 0.6669, 0.5738], ["Si", 0.834, 0.001, 0.5738], ["Si", 0.6673, 0.1676, 0.5734], ["Si", 0.8342, 0.5008, 0.574], ["Si", 0.0005, 0.8341, 0.5742], ["Si", 0.0001, 0.3345, 0.5742], ["C", 0.1667, 0.5, 0.5593], ["C", 0.3333, 0.8333, 0.5593], ["C", 0.1667, 1.0, 0.5593], ["C", 0.3333, 0.3333, 0.5593], ["C", 0.5, 0.6667, 0.5593], ["C", 0.5, 0.1667, 0.5593], ["C", 0.6667, 0.5, 0.5593], ["C", 0.8333, 0.8333, 0.5593], ["C", 0.6667, 1.0, 0.5593], ["C", 0.8333, 0.3333, 0.5593], ["C", 0.0, 0.6667, 0.5593], ["C", 0.0, 0.1667, 0.5593], ["Si", 0.1667, 0.5, 0.5156], ["Si", 0.3333, 0.8333, 0.5156], ["Si", 0.1667, 1.0, 0.5156], ["Si", 0.3333, 0.3333, 0.5156], ["Si", 0.5, 0.6667, 0.5156], ["Si", 0.5, 0.1667, 0.5156], ["Si", 0.6667, 0.5, 0.5156], ["Si", 0.8333, 0.8333, 0.5156], ["Si", 0.6667, 1.0, 0.5156], ["Si", 0.8333, 0.3333, 0.5156], ["Si", 0.0, 0.6667, 0.5156], ["Si", 0.0, 0.1667, 0.5156], ["C", 0.1667, 0.6667, 0.5011], ["C", 0.3333, 0.0, 0.5011], ["C", 0.1667, 0.1667, 0.5011], ["C", 0.3333, 0.5, 0.5011], ["C", 0.5, 0.8333, 0.5011], ["C", 0.5, 0.3333, 0.5011], ["C", 0.6667, 0.6667, 0.5011], ["C", 0.8333, 0.0, 0.5011], ["C", 0.6667, 0.1667, 0.5011], ["C", 0.8333, 0.5, 0.5011], ["C", 0.0, 0.8333, 0.5011], ["C", 0.0, 0.3333, 0.5011], ["Si", 0.1667, 0.6667, 0.4576], ["Si", 0.3333, 0.0, 0.4576], ["Si", 0.1667, 0.1667, 0.4576], ["Si", 0.3333, 0.5, 0.4576], ["Si", 0.5, 0.8333, 0.4576], ["Si", 0.5, 0.3333, 0.4576], ["Si", 0.6667, 0.6667, 0.4576], ["Si", 0.8333, 0.0, 0.4576], ["Si", 0.6667, 0.1667, 0.4576], ["Si", 0.8333, 0.5, 0.4576], ["Si", 0.0, 0.8333, 0.4576], ["Si", 0.0, 0.3333, 0.4576], ["C", 1.0, 0.5, 0.4432], ["C", 0.1667, 0.8333, 0.4432], ["C", 0.0, 0.0, 0.4432], ["C", 0.1667, 0.3333, 0.4432], ["C", 0.3333, 0.6667, 0.4432], ["C", 0.3333, 0.1667, 0.4432], ["C", 0.5, 0.5, 0.4432], ["C", 0.6667, 0.8333, 0.4432], ["C", 0.5, 1.0, 0.4432], ["C", 0.6667, 0.3333, 0.4432], ["C", 0.8333, 0.6667, 0.4432], ["C", 0.8333, 0.1667, 0.4432], ["Si", 1.0, 0.5, 0.3996], ["Si", 0.1667, 0.8333, 0.3996], ["Si", 0.0, 0.0, 0.3996], ["Si", 0.1667, 0.3333, 0.3996], ["Si", 0.3333, 0.6667, 0.3996], ["Si", 0.3333, 0.1667, 0.3996], ["Si", 0.5, 0.5, 0.3996], ["Si", 0.6667, 0.8333, 0.3996], ["Si", 0.5, 1.0, 0.3996], ["Si", 0.6667, 0.3333, 0.3996], ["Si", 0.8333, 0.6667, 0.3996], ["Si", 0.8333, 0.1667, 0.3996], ["C", 0.1667, 0.6667, 0.385], ["C", 0.3333, 0.0, 0.385], ["C", 0.1667, 0.1667, 0.385], ["C", 0.3333, 0.5, 0.385], ["C", 0.5, 0.8333, 0.385], ["C", 0.5, 0.3333, 0.385], ["C", 0.6667, 0.6667, 0.385], ["C", 0.8333, 0.0, 0.385], ["C", 0.6667, 0.1667, 0.385], ["C", 0.8333, 0.5, 0.385], ["C", 0.0, 0.8333, 0.385], ["C", 0.0, 0.3333, 0.385], ["H", 0.1667, 0.6667, 0.3603], ["H", 0.3333, 0.0, 0.3603], ["H", 0.1667, 0.1667, 0.3603], ["H", 0.3333, 0.5, 0.3603], ["H", 0.5, 0.8333, 0.3603], ["H", 0.5, 0.3333, 0.3603], ["H", 0.6667, 0.6667, 0.3603], ["H", 0.8333, 0.0, 0.3603], ["H", 0.6667, 0.1667, 0.3603], ["H", 0.8333, 0.5, 0.3603], ["H", 0.0, 0.8333, 0.3603], ["H", 0.0, 0.3333, 0.3603], ["Si", 0.9952, 0.4973, 0.9993], ["Si", 0.1641, 0.8355, 0.998], ["Si", 0.9978, 0.0005, 0.9996], ["Si", 0.1638, 0.3353, 0.9998], ["Si", 0.3299, 0.6645, 0.0004], ["Si", 0.3318, 0.1671, 0.9996], ["Si", 0.4937, 0.4978, 0.0004], ["Si", 0.6644, 0.8275, 0.0002], ["Si", 0.4977, 0.9974, 0.0014], ["Si", 0.6618, 0.3308, 0.0005], ["Si", 0.8324, 0.6676, 0.0001], ["Si", 0.8299, 0.1668, 0.9992], ["C", 0.1635, 0.6672, 0.013], ["C", 0.3318, 0.0004, 0.0141], ["C", 0.1658, 0.1685, 0.0139], ["C", 0.3296, 0.4993, 0.0149], ["C", 0.4983, 0.8307, 0.0146], ["C", 0.4966, 0.3328, 0.0144], ["C", 0.663, 0.663, 0.0148], ["C", 0.8295, 0.9989, 0.0133], ["C", 0.6646, 0.1656, 0.0147], ["C", 0.8298, 0.4984, 0.014], ["C", 0.9992, 0.8344, 0.0146], ["C", 0.9965, 0.3311, 0.0145], ["Si", 0.1659, 0.667, 0.0573], ["Si", 0.3326, 0.0, 0.0578], ["Si", 0.1667, 0.167, 0.0577], ["Si", 0.3326, 0.4998, 0.0583], ["Si", 0.4997, 0.8327, 0.0582], ["Si", 0.4993, 0.3332, 0.0581], ["Si", 0.666, 0.666, 0.0581], ["Si", 0.8327, 0.9999, 0.0576], ["Si", 0.6667, 0.1667, 0.0582], ["Si", 0.8329, 0.4998, 0.0577], ["Si", 0.0003, 0.8336, 0.0578], ["Si", 0.9993, 0.3327, 0.0579], ["C", 0.1667, 0.5, 0.0724], ["C", 0.3333, 0.8333, 0.0724], ["C", 0.1667, 1.0, 0.0724], ["C", 0.3333, 0.3333, 0.0724], ["C", 0.5, 0.6667, 0.0724], ["C", 0.5, 0.1667, 0.0724], ["C", 0.6667, 0.5, 0.0724], ["C", 0.8333, 0.8333, 0.0724], ["C", 0.6667, 1.0, 0.0724], ["C", 0.8333, 0.3333, 0.0724], ["C", 0.0, 0.6667, 0.0724], ["C", 0.0, 0.1667, 0.0724], ["Si", 0.1667, 0.5, 0.1161], ["Si", 0.3333, 0.8333, 0.1161], ["Si", 0.1667, 1.0, 0.1161], ["Si", 0.3333, 0.3333, 0.1161], ["Si", 0.5, 0.6667, 0.1161], ["Si", 0.5, 0.1667, 0.1161], ["Si", 0.6667, 0.5, 0.1161], ["Si", 0.8333, 0.8333, 0.1161], ["Si", 0.6667, 1.0, 0.1161], ["Si", 0.8333, 0.3333, 0.1161], ["Si", 0.0, 0.6667, 0.1161], ["Si", 0.0, 0.1667, 0.1161], ["C", 0.1667, 0.6667, 0.1306], ["C", 0.3333, 0.0, 0.1306], ["C", 0.1667, 0.1667, 0.1306], ["C", 0.3333, 0.5, 0.1306], ["C", 0.5, 0.8333, 0.1306], ["C", 0.5, 0.3333, 0.1306], ["C", 0.6667, 0.6667, 0.1306], ["C", 0.8333, 0.0, 0.1306], ["C", 0.6667, 0.1667, 0.1306], ["C", 0.8333, 0.5, 0.1306], ["C", 0.0, 0.8333, 0.1306], ["C", 0.0, 0.3333, 0.1306], ["Si", 0.1667, 0.6667, 0.1741], ["Si", 0.3333, 0.0, 0.1741], ["Si", 0.1667, 0.1667, 0.1741], ["Si", 0.3333, 0.5, 0.1741], ["Si", 0.5, 0.8333, 0.1741], ["Si", 0.5, 0.3333, 0.1741], ["Si", 0.6667, 0.6667, 0.1741], ["Si", 0.8333, 0.0, 0.1741], ["Si", 0.6667, 0.1667, 0.1741], ["Si", 0.8333, 0.5, 0.1741], ["Si", 0.0, 0.8333, 0.1741], ["Si", 0.0, 0.3333, 0.1741], ["C", 1.0, 0.5, 0.1885], ["C", 0.1667, 0.8333, 0.1885], ["C", 0.0, 0.0, 0.1885], ["C", 0.1667, 0.3333, 0.1885], ["C", 0.3333, 0.6667, 0.1885], ["C", 0.3333, 0.1667, 0.1885], ["C", 0.5, 0.5, 0.1885], ["C", 0.6667, 0.8333, 0.1885], ["C", 0.5, 1.0, 0.1885], ["C", 0.6667, 0.3333, 0.1885], ["C", 0.8333, 0.6667, 0.1885], ["C", 0.8333, 0.1667, 0.1885], ["Si", 1.0, 0.5, 0.2322], ["Si", 0.1667, 0.8333, 0.2322], ["Si", 0.0, 0.0, 0.2322], ["Si", 0.1667, 0.3333, 0.2322], ["Si", 0.3333, 0.6667, 0.2322], ["Si", 0.3333, 0.1667, 0.2322], ["Si", 0.5, 0.5, 0.2322], ["Si", 0.6667, 0.8333, 0.2322], ["Si", 0.5, 1.0, 0.2322], ["Si", 0.6667, 0.3333, 0.2322], ["Si", 0.8333, 0.6667, 0.2322], ["Si", 0.8333, 0.1667, 0.2322], ["C", 0.1667, 0.6667, 0.2467], ["C", 0.3333, 0.0, 0.2467], ["C", 0.1667, 0.1667, 0.2467], ["C", 0.3333, 0.5, 0.2467], ["C", 0.5, 0.8333, 0.2467], ["C", 0.5, 0.3333, 0.2467], ["C", 0.6667, 0.6667, 0.2467], ["C", 0.8333, 0.0, 0.2467], ["C", 0.6667, 0.1667, 0.2467], ["C", 0.8333, 0.5, 0.2467], ["C", 0.0, 0.8333, 0.2467], ["C", 0.0, 0.3333, 0.2467], ["H", 0.1667, 0.6667, 0.2714], ["H", 0.3333, 0.0, 0.2714], ["H", 0.1667, 0.1667, 0.2714], ["H", 0.3333, 0.5, 0.2714], ["H", 0.5, 0.8333, 0.2714], ["H", 0.5, 0.3333, 0.2714], ["H", 0.6667, 0.6667, 0.2714], ["H", 0.8333, 0.0, 0.2714], ["H", 0.6667, 0.1667, 0.2714], ["H", 0.8333, 0.5, 0.2714], ["H", 0.0, 0.8333, 0.2714], ["H", 0.0, 0.3333, 0.2714], ["Ga", 0.6464, 0.0724, 0.7613], ["O", 0.8206, 0.6669, 0.6695], ["O", 0.4689, 0.3396, 0.783], ["O", 0.1728, 0.8399, 0.6703], ["O", 0.4635, 0.8865, 0.8524], ["Ga", 0.7032, 0.8099, 0.7678], ["Zr", 0.6281, 0.8388, 0.8784], ["O", 0.9857, 0.4801, 0.9623], ["O", 0.6426, 0.2412, 0.8431], ["O", 0.7887, 0.4625, 0.7862], ["O", 0.2707, 0.8791, 0.8108], ["O", 0.1517, 0.5429, 0.9118], ["Zr", 0.6434, 0.154, 0.9304], ["O", 0.3105, 0.0986, 0.8478], ["O", 0.6837, 0.9996, 0.7229], ["O", 0.6172, 0.6256, 0.7795], ["Zr", 0.1463, 0.6908, 0.705], ["O", 0.3548, 0.1078, 0.7356], ["O", 0.1036, 0.1472, 0.8342], ["O", 0.5578, 0.8576, 0.7717], ["O", 0.9203, 0.8808, 0.8451], ["O", 0.0464, 0.072, 0.7292], ["O", 0.3377, 0.1676, 0.6668], ["O", 0.1645, 0.3537, 0.9616], ["O", 0.1182, 0.8128, 0.8624], ["Zr", 0.6782, 0.6387, 0.702], ["O", 0.8054, 0.8196, 0.73], ["O", 0.2001, 0.5782, 0.8454], ["O", 0.5433, 0.2341, 0.9058], ["O", 0.4977, 0.6631, 0.7185], ["O", 0.6802, 0.2458, 0.7403], ["Ga", 0.713, 0.6853, 0.9358], ["Zr", 0.8217, 0.3318, 0.8167], ["Zr", 0.8153, 0.3602, 0.704], ["O", 0.9666, 0.2792, 0.8354], ["Ga", 0.4999, 0.3404, 0.9375], ["O", 0.6869, 0.338, 0.6689], ["Zr", 0.3113, 0.4888, 0.9264], ["O", 0.8766, 0.9446, 0.7845], ["O", 0.1155, 0.0094, 0.902], ["Ga", 0.1546, 0.0049, 0.9434], ["O", 0.5062, 0.006, 0.6675], ["Ga", 0.0749, 0.3695, 0.7504], ["O", 0.0234, 0.4418, 0.7851], ["O", 0.3313, 0.1687, 0.9606], ["Ga", 0.4998, 0.8207, 0.9427], ["O", 0.8332, 0.6757, 0.9632], ["O", 0.3333, 0.3919, 0.8435], ["Ga", 0.6287, 0.3748, 0.7596], ["Ga", 0.9847, 0.5944, 0.7717], ["Ga", 0.9918, 0.9056, 0.7553], ["O", 0.5049, 0.9875, 0.9634], ["Zr", 0.0758, 0.6191, 0.8767], ["O", 0.9593, 0.5476, 0.7284], ["Zr", 0.8877, 0.0588, 0.8246], ["O", 0.0053, 0.5171, 0.6717], ["O", 0.4735, 0.6791, 0.9105], ["O", 0.6362, 0.3074, 0.9628], ["O", 0.3467, 0.5844, 0.798], ["Ga", 0.2948, 0.2365, 0.7612], ["O", 0.1759, 0.3445, 0.6691], ["Zr", 0.5184, 0.8626, 0.6933], ["O", 0.365, 0.3434, 0.9089], ["Zr", 0.2808, 0.9263, 0.7641], ["O", 0.1134, 0.2935, 0.9], ["Zr", 0.8831, 0.0609, 0.7031], ["O", 0.5881, 0.96, 0.9112], ["O", 0.3427, 0.6642, 0.9623], ["O", 0.7824, 0.8127, 0.9025], ["O", 0.3684, 0.8395, 0.7245], ["O", 0.6844, 0.8446, 0.6702], ["Zr", 0.2232, 0.2107, 0.877], ["O", 0.3037, 0.3037, 0.7205], ["O", 0.8348, 0.1749, 0.6697], ["O", 0.1698, 0.8551, 0.9605], ["O", 0.6553, 0.504, 0.8476], ["O", 0.0048, 0.0104, 0.9624], ["O", 0.7613, 0.0209, 0.859], ["O", 0.1721, 0.3076, 0.7763], ["Zr", 0.2134, 0.0743, 0.7023], ["O", 0.6425, 0.5086, 0.9161], ["Zr", 0.46, 0.0539, 0.8317], ["O", 0.0081, 0.0176, 0.6702], ["Zr", 0.99, 0.3428, 0.9314], ["O", 0.3321, 0.6829, 0.6705], ["O", 0.4777, 0.4863, 0.9621], ["Zr", 0.3762, 0.6735, 0.7556], ["O", 0.6536, 0.8071, 0.9617], ["O", 0.8246, 0.1767, 0.9606], ["O", 0.7773, 0.1378, 0.7942], ["O", 0.5438, 0.6977, 0.8419], ["Ga", 0.3201, 0.4547, 0.6968], ["Zr", 0.1174, 0.937, 0.825], ["O", 0.6791, 0.4786, 0.7231], ["Zr", 0.722, 0.4327, 0.8824], ["O", 0.9047, 0.4792, 0.8521], ["Ga", 0.3792, 0.7147, 0.8316], ["O", 0.4954, 0.515, 0.6705], ["O", 0.8192, 0.3111, 0.9063], ["O", 0.1959, 0.6979, 0.7612], ["O", 0.0115, 0.7762, 0.7835], ["O", 0.9071, 0.6366, 0.8967], ["O", 0.2152, 0.5187, 0.7241], ["Ga", 0.9536, 0.8273, 0.8846], ["O", 0.117, 0.8615, 0.7263], ["Zr", 0.1679, 0.3894, 0.8199], ["Zr", 0.528, 0.5173, 0.8186], ["O", 0.9352, 0.2607, 0.7228], ["O", 0.4921, 0.0666, 0.7841], ["O", 0.1821, 0.0466, 0.7806]]}, "structure_after_r2scan": {"lattice_angstrom": [[9.228, 5.328, 0.0], [-9.228, 5.328, 0.0], [0.0, 0.0, 43.381]], "sites_fractional": [["Si", 0.0023, 0.5034, 0.6327], ["Si", 0.1697, 0.8368, 0.6323], ["Si", 0.0042, 0.0043, 0.6315], ["Si", 0.1683, 0.3356, 0.6317], ["Si", 0.3321, 0.669, 0.6321], ["Si", 0.3358, 0.1687, 0.6301], ["Si", 0.4988, 0.5013, 0.6318], ["Si", 0.6734, 0.8364, 0.6314], ["Si", 0.5022, 0.0044, 0.6306], ["Si", 0.6712, 0.3353, 0.6321], ["Si", 0.8345, 0.6678, 0.6319], ["Si", 0.8346, 0.1698, 0.632], ["C", 0.1675, 0.6692, 0.6177], ["C", 0.3347, 0.001, 0.6166], ["C", 0.1686, 0.1695, 0.6166], ["C", 0.3342, 0.5033, 0.6175], ["C", 0.503, 0.8346, 0.618], ["C", 0.5039, 0.337, 0.6178], ["C", 0.6674, 0.6676, 0.6176], ["C", 0.8367, 0.0036, 0.6176], ["C", 0.6689, 0.1689, 0.6169], ["C", 0.8364, 0.5027, 0.6175], ["C", 0.002, 0.8357, 0.618], ["C", 0.0009, 0.336, 0.6179], ["Si", 0.1665, 0.6669, 0.574], ["Si", 0.3332, 0.9997, 0.5735], ["Si", 0.1666, 0.167, 0.5735], ["Si", 0.3334, 0.5007, 0.5739], ["Si", 0.5004, 0.833, 0.5739], ["Si", 0.5011, 0.3342, 0.5739], ["Si", 0.6664, 0.6665, 0.5738], ["Si", 0.8339, 0.0008, 0.5738], ["Si", 0.6672, 0.1672, 0.5736], ["Si", 0.834, 0.5004, 0.574], ["Si", 0.0005, 0.8336, 0.5741], ["Si", 0.9998, 0.3338, 0.5741], ["C", 0.1667, 0.5, 0.5593], ["C", 0.3333, 0.8333, 0.5593], ["C", 0.1667, 1.0, 0.5593], ["C", 0.3333, 0.3333, 0.5593], ["C", 0.5, 0.6667, 0.5593], ["C", 0.5, 0.1667, 0.5593], ["C", 0.6667, 0.5, 0.5593], ["C", 0.8333, 0.8333, 0.5593], ["C", 0.6667, 1.0, 0.5593], ["C", 0.8333, 0.3333, 0.5593], ["C", 0.0, 0.6667, 0.5593], ["C", 0.0, 0.1667, 0.5593], ["Si", 0.1667, 0.5, 0.5156], ["Si", 0.3333, 0.8333, 0.5156], ["Si", 0.1667, 1.0, 0.5156], ["Si", 0.3333, 0.3333, 0.5156], ["Si", 0.5, 0.6667, 0.5156], ["Si", 0.5, 0.1667, 0.5156], ["Si", 0.6667, 0.5, 0.5156], ["Si", 0.8333, 0.8333, 0.5156], ["Si", 0.6667, 1.0, 0.5156], ["Si", 0.8333, 0.3333, 0.5156], ["Si", 0.0, 0.6667, 0.5156], ["Si", 0.0, 0.1667, 0.5156], ["C", 0.1667, 0.6667, 0.5011], ["C", 0.3333, 0.0, 0.5011], ["C", 0.1667, 0.1667, 0.5011], ["C", 0.3333, 0.5, 0.5011], ["C", 0.5, 0.8333, 0.5011], ["C", 0.5, 0.3333, 0.5011], ["C", 0.6667, 0.6667, 0.5011], ["C", 0.8333, 0.0, 0.5011], ["C", 0.6667, 0.1667, 0.5011], ["C", 0.8333, 0.5, 0.5011], ["C", 0.0, 0.8333, 0.5011], ["C", 0.0, 0.3333, 0.5011], ["Si", 0.1667, 0.6667, 0.4576], ["Si", 0.3333, 0.0, 0.4576], ["Si", 0.1667, 0.1667, 0.4576], ["Si", 0.3333, 0.5, 0.4576], ["Si", 0.5, 0.8333, 0.4576], ["Si", 0.5, 0.3333, 0.4576], ["Si", 0.6667, 0.6667, 0.4576], ["Si", 0.8333, 0.0, 0.4576], ["Si", 0.6667, 0.1667, 0.4576], ["Si", 0.8333, 0.5, 0.4576], ["Si", 0.0, 0.8333, 0.4576], ["Si", 0.0, 0.3333, 0.4576], ["C", 1.0, 0.5, 0.4432], ["C", 0.1667, 0.8333, 0.4432], ["C", 0.0, 0.0, 0.4432], ["C", 0.1667, 0.3333, 0.4432], ["C", 0.3333, 0.6667, 0.4432], ["C", 0.3333, 0.1667, 0.4432], ["C", 0.5, 0.5, 0.4432], ["C", 0.6667, 0.8333, 0.4432], ["C", 0.5, 1.0, 0.4432], ["C", 0.6667, 0.3333, 0.4432], ["C", 0.8333, 0.6667, 0.4432], ["C", 0.8333, 0.1667, 0.4432], ["Si", 1.0, 0.5, 0.3996], ["Si", 0.1667, 0.8333, 0.3996], ["Si", 0.0, 0.0, 0.3996], ["Si", 0.1667, 0.3333, 0.3996], ["Si", 0.3333, 0.6667, 0.3996], ["Si", 0.3333, 0.1667, 0.3996], ["Si", 0.5, 0.5, 0.3996], ["Si", 0.6667, 0.8333, 0.3996], ["Si", 0.5, 1.0, 0.3996], ["Si", 0.6667, 0.3333, 0.3996], ["Si", 0.8333, 0.6667, 0.3996], ["Si", 0.8333, 0.1667, 0.3996], ["C", 0.1667, 0.6667, 0.385], ["C", 0.3333, 0.0, 0.385], ["C", 0.1667, 0.1667, 0.385], ["C", 0.3333, 0.5, 0.385], ["C", 0.5, 0.8333, 0.385], ["C", 0.5, 0.3333, 0.385], ["C", 0.6667, 0.6667, 0.385], ["C", 0.8333, 0.0, 0.385], ["C", 0.6667, 0.1667, 0.385], ["C", 0.8333, 0.5, 0.385], ["C", 0.0, 0.8333, 0.385], ["C", 0.0, 0.3333, 0.385], ["H", 0.1667, 0.6667, 0.3603], ["H", 0.3333, 0.0, 0.3603], ["H", 0.1667, 0.1667, 0.3603], ["H", 0.3333, 0.5, 0.3603], ["H", 0.5, 0.8333, 0.3603], ["H", 0.5, 0.3333, 0.3603], ["H", 0.6667, 0.6667, 0.3603], ["H", 0.8333, 0.0, 0.3603], ["H", 0.6667, 0.1667, 0.3603], ["H", 0.8333, 0.5, 0.3603], ["H", 0.0, 0.8333, 0.3603], ["H", 0.0, 0.3333, 0.3603], ["Si", 0.9953, 0.4951, 0.999], ["Si", 0.164, 0.8332, 0.9985], ["Si", 0.9979, 0.9986, 0.9997], ["Si", 0.1645, 0.3331, 0.0003], ["Si", 0.33, 0.6625, 0.0004], ["Si", 0.3317, 0.1647, 0.9997], ["Si", 0.4949, 0.496, 0.0004], ["Si", 0.6647, 0.8258, 0.0004], ["Si", 0.4975, 0.995, 0.0014], ["Si", 0.6616, 0.328, 0.0004], ["Si", 0.8324, 0.6658, 0.0001], ["Si", 0.8298, 0.1641, 0.9996], ["C", 0.1635, 0.6648, 0.0129], ["C", 0.3321, 0.9984, 0.0142], ["C", 0.1659, 0.1664, 0.014], ["C", 0.3305, 0.4977, 0.0149], ["C", 0.4983, 0.8288, 0.0147], ["C", 0.4969, 0.3309, 0.0144], ["C", 0.6633, 0.6614, 0.0148], ["C", 0.8297, 0.9969, 0.0134], ["C", 0.6645, 0.1635, 0.0147], ["C", 0.83, 0.4965, 0.0137], ["C", 0.9989, 0.8324, 0.0146], ["C", 0.9968, 0.3295, 0.0144], ["Si", 0.1657, 0.6665, 0.0573], ["Si", 0.3328, 0.9998, 0.0578], ["Si", 0.1667, 0.1667, 0.0578], ["Si", 0.3328, 0.4996, 0.0582], ["Si", 0.4997, 0.8323, 0.0582], ["Si", 0.4993, 0.3328, 0.058], ["Si", 0.6659, 0.6656, 0.0581], ["Si", 0.8327, 0.9995, 0.0576], ["Si", 0.6667, 0.1663, 0.0581], ["Si", 0.8328, 0.4993, 0.0576], ["Si", 0.0001, 0.8332, 0.0578], ["Si", 0.9993, 0.3324, 0.0579], ["C", 0.1667, 0.5, 0.0724], ["C", 0.3333, 0.8333, 0.0724], ["C", 0.1667, 1.0, 0.0724], ["C", 0.3333, 0.3333, 0.0724], ["C", 0.5, 0.6667, 0.0724], ["C", 0.5, 0.1667, 0.0724], ["C", 0.6667, 0.5, 0.0724], ["C", 0.8333, 0.8333, 0.0724], ["C", 0.6667, 1.0, 0.0724], ["C", 0.8333, 0.3333, 0.0724], ["C", 0.0, 0.6667, 0.0724], ["C", 0.0, 0.1667, 0.0724], ["Si", 0.1667, 0.5, 0.1161], ["Si", 0.3333, 0.8333, 0.1161], ["Si", 0.1667, 1.0, 0.1161], ["Si", 0.3333, 0.3333, 0.1161], ["Si", 0.5, 0.6667, 0.1161], ["Si", 0.5, 0.1667, 0.1161], ["Si", 0.6667, 0.5, 0.1161], ["Si", 0.8333, 0.8333, 0.1161], ["Si", 0.6667, 1.0, 0.1161], ["Si", 0.8333, 0.3333, 0.1161], ["Si", 0.0, 0.6667, 0.1161], ["Si", 0.0, 0.1667, 0.1161], ["C", 0.1667, 0.6667, 0.1306], ["C", 0.3333, 0.0, 0.1306], ["C", 0.1667, 0.1667, 0.1306], ["C", 0.3333, 0.5, 0.1306], ["C", 0.5, 0.8333, 0.1306], ["C", 0.5, 0.3333, 0.1306], ["C", 0.6667, 0.6667, 0.1306], ["C", 0.8333, 0.0, 0.1306], ["C", 0.6667, 0.1667, 0.1306], ["C", 0.8333, 0.5, 0.1306], ["C", 0.0, 0.8333, 0.1306], ["C", 0.0, 0.3333, 0.1306], ["Si", 0.1667, 0.6667, 0.1741], ["Si", 0.3333, 0.0, 0.1741], ["Si", 0.1667, 0.1667, 0.1741], ["Si", 0.3333, 0.5, 0.1741], ["Si", 0.5, 0.8333, 0.1741], ["Si", 0.5, 0.3333, 0.1741], ["Si", 0.6667, 0.6667, 0.1741], ["Si", 0.8333, 0.0, 0.1741], ["Si", 0.6667, 0.1667, 0.1741], ["Si", 0.8333, 0.5, 0.1741], ["Si", 0.0, 0.8333, 0.1741], ["Si", 0.0, 0.3333, 0.1741], ["C", 1.0, 0.5, 0.1885], ["C", 0.1667, 0.8333, 0.1885], ["C", 0.0, 0.0, 0.1885], ["C", 0.1667, 0.3333, 0.1885], ["C", 0.3333, 0.6667, 0.1885], ["C", 0.3333, 0.1667, 0.1885], ["C", 0.5, 0.5, 0.1885], ["C", 0.6667, 0.8333, 0.1885], ["C", 0.5, 1.0, 0.1885], ["C", 0.6667, 0.3333, 0.1885], ["C", 0.8333, 0.6667, 0.1885], ["C", 0.8333, 0.1667, 0.1885], ["Si", 1.0, 0.5, 0.2322], ["Si", 0.1667, 0.8333, 0.2322], ["Si", 0.0, 0.0, 0.2322], ["Si", 0.1667, 0.3333, 0.2322], ["Si", 0.3333, 0.6667, 0.2322], ["Si", 0.3333, 0.1667, 0.2322], ["Si", 0.5, 0.5, 0.2322], ["Si", 0.6667, 0.8333, 0.2322], ["Si", 0.5, 1.0, 0.2322], ["Si", 0.6667, 0.3333, 0.2322], ["Si", 0.8333, 0.6667, 0.2322], ["Si", 0.8333, 0.1667, 0.2322], ["C", 0.1667, 0.6667, 0.2467], ["C", 0.3333, 0.0, 0.2467], ["C", 0.1667, 0.1667, 0.2467], ["C", 0.3333, 0.5, 0.2467], ["C", 0.5, 0.8333, 0.2467], ["C", 0.5, 0.3333, 0.2467], ["C", 0.6667, 0.6667, 0.2467], ["C", 0.8333, 0.0, 0.2467], ["C", 0.6667, 0.1667, 0.2467], ["C", 0.8333, 0.5, 0.2467], ["C", 0.0, 0.8333, 0.2467], ["C", 0.0, 0.3333, 0.2467], ["H", 0.1667, 0.6667, 0.2714], ["H", 0.3333, 0.0, 0.2714], ["H", 0.1667, 0.1667, 0.2714], ["H", 0.3333, 0.5, 0.2714], ["H", 0.5, 0.8333, 0.2714], ["H", 0.5, 0.3333, 0.2714], ["H", 0.6667, 0.6667, 0.2714], ["H", 0.8333, 0.0, 0.2714], ["H", 0.6667, 0.1667, 0.2714], ["H", 0.8333, 0.5, 0.2714], ["H", 0.0, 0.8333, 0.2714], ["H", 0.0, 0.3333, 0.2714], ["Ga", 0.6473, 0.0618, 0.7612], ["O", 0.8228, 0.6642, 0.6694], ["O", 0.4704, 0.3246, 0.7824], ["O", 0.1738, 0.8399, 0.6706], ["O", 0.4617, 0.8683, 0.852], ["Ga", 0.7035, 0.7973, 0.7677], ["Zr", 0.6279, 0.8257, 0.8786], ["O", 0.9867, 0.4749, 0.962], ["O", 0.6433, 0.2229, 0.843], ["O", 0.7914, 0.4482, 0.7861], ["O", 0.2705, 0.8662, 0.8108], ["O", 0.154, 0.5334, 0.9116], ["Zr", 0.6424, 0.1448, 0.9305], ["O", 0.3126, 0.0855, 0.848], ["O", 0.6829, 0.9904, 0.7229], ["O", 0.6268, 0.6162, 0.781], ["Zr", 0.1456, 0.6763, 0.7044], ["O", 0.3485, 0.0873, 0.7347], ["O", 0.1035, 0.1319, 0.835], ["O", 0.5581, 0.8433, 0.7722], ["O", 0.9208, 0.8663, 0.8452], ["O", 0.0472, 0.0508, 0.7285], ["O", 0.3338, 0.1636, 0.6671], ["O", 0.1664, 0.3499, 0.962], ["O", 0.1202, 0.8014, 0.8623], ["Zr", 0.6766, 0.6299, 0.7014], ["O", 0.8042, 0.8111, 0.7298], ["O", 0.2002, 0.5617, 0.8446], ["O", 0.5435, 0.2251, 0.9058], ["O", 0.5018, 0.6583, 0.7187], ["O", 0.685, 0.2378, 0.7395], ["Ga", 0.7069, 0.6752, 0.9361], ["Zr", 0.8227, 0.3173, 0.8168], ["Zr", 0.8212, 0.3379, 0.7022], ["O", 0.968, 0.264, 0.835], ["Ga", 0.5017, 0.3342, 0.9374], ["O", 0.6907, 0.3354, 0.6694], ["Zr", 0.3115, 0.4806, 0.9266], ["O", 0.8782, 0.9298, 0.7847], ["O", 0.1164, 0.9985, 0.9022], ["Ga", 0.1536, 0.9998, 0.9439], ["O", 0.5053, 0.0014, 0.6682], ["Ga", 0.0789, 0.3539, 0.7503], ["O", 0.0246, 0.4245, 0.7848], ["O", 0.3307, 0.1651, 0.9608], ["Ga", 0.4993, 0.8148, 0.9429], ["O", 0.8325, 0.6736, 0.9632], ["O", 0.3331, 0.3761, 0.8433], ["Ga", 0.6331, 0.366, 0.759], ["Ga", 0.9859, 0.5773, 0.771], ["Ga", 0.9917, 0.8894, 0.7557], ["O", 0.5049, 0.9825, 0.9634], ["Zr", 0.0788, 0.6071, 0.8759], ["O", 0.9613, 0.5256, 0.7279], ["Zr", 0.8882, 0.0436, 0.8247], ["O", 0.0061, 0.5108, 0.6712], ["O", 0.4789, 0.6701, 0.9116], ["O", 0.6347, 0.3006, 0.9627], ["O", 0.3511, 0.569, 0.7976], ["Ga", 0.2965, 0.2186, 0.7601], ["O", 0.1714, 0.34, 0.6688], ["Zr", 0.517, 0.8559, 0.6932], ["O", 0.3668, 0.3366, 0.9091], ["Zr", 0.2785, 0.9088, 0.7642], ["O", 0.1149, 0.2835, 0.9006], ["Zr", 0.8824, 0.0426, 0.7032], ["O", 0.5868, 0.9505, 0.9109], ["O", 0.3425, 0.66, 0.9623], ["O", 0.7834, 0.8017, 0.9026], ["O", 0.368, 0.827, 0.7251], ["O", 0.6862, 0.8426, 0.6704], ["Zr", 0.2252, 0.2, 0.8774], ["O", 0.3023, 0.2877, 0.7203], ["O", 0.8349, 0.1707, 0.6703], ["O", 0.1699, 0.8517, 0.961], ["O", 0.6548, 0.4859, 0.8474], ["O", 0.0055, 0.009, 0.9624], ["O", 0.7603, 0.0062, 0.8587], ["O", 0.1744, 0.2904, 0.7762], ["Zr", 0.2081, 0.0462, 0.7006], ["O", 0.6465, 0.5004, 0.9161], ["Zr", 0.4603, 0.038, 0.8316], ["O", 0.0084, 0.0118, 0.6697], ["Zr", 0.9908, 0.3345, 0.932], ["O", 0.3283, 0.6799, 0.6706], ["O", 0.482, 0.484, 0.962], ["Zr", 0.3775, 0.6608, 0.7552], ["O", 0.6534, 0.8043, 0.9619], ["O", 0.8243, 0.1713, 0.9609], ["O", 0.7762, 0.1227, 0.7943], ["O", 0.544, 0.6795, 0.8431], ["Ga", 0.3172, 0.434, 0.6964], ["Zr", 0.1195, 0.9254, 0.8253], ["O", 0.6749, 0.4775, 0.7245], ["Zr", 0.7241, 0.421, 0.8826], ["O", 0.9056, 0.4639, 0.8521], ["Ga", 0.3819, 0.696, 0.8315], ["O", 0.4928, 0.5079, 0.6704], ["O", 0.8195, 0.2997, 0.9066], ["O", 0.1959, 0.6812, 0.7615], ["O", 0.0129, 0.7598, 0.7832], ["O", 0.9095, 0.6237, 0.896], ["O", 0.2183, 0.5036, 0.7241], ["Ga", 0.954, 0.8143, 0.8848], ["O", 0.1119, 0.8374, 0.7264], ["Zr", 0.1685, 0.3726, 0.8193], ["Zr", 0.5288, 0.5001, 0.8182], ["O", 0.9388, 0.2403, 0.7234], ["O", 0.4909, 0.0515, 0.7835], ["O", 0.1812, 0.0306, 0.7805]]}, "definitions": "The barrier for holes is the channel's valence edge less the insulator's, and that for electrons is the insulator's conduction edge less the channel's. By our own rule, the glass's valence edge passes over one filled level for every 20 anions, which in oxides usually puts it 0.2 to 0.7 eV under the highest, and with nitrogen can put it further. Its conduction edge passes over up to as many empty levels that are spread over fewer than ten atoms.", "run_times": ["r²SCAN and HSE06 on the channel's crystal (8 atoms): 8 s on 16 vCPUs (Intel Xeon).", "melt, quench and vibrations of the glass with PET-MAD, 6 runs (112 atoms): 2,018 to 3,136 s each on 4 vCPUs (AMD EPYC).", "r²SCAN relaxation of the glass in the DFT code, 6 runs (112 atoms): 100 to 1,210 s each on 16 vCPUs (AMD EPYC, Intel Xeon).", "levels of the glass in the DFT code, once with HSE06 and twice with dielectric-dependent PBE0, 6 runs (112 atoms): 332 to 694 s each on 16 vCPUs (AMD EPYC, Intel Xeon).", "melt and quench of the insulator on the channel with PET-MAD, 10 runs (278 atoms): 1,293 to 3,552 s each on 16 vCPUs (AMD EPYC).", "r²SCAN relaxation of the stack in the DFT code, 10 runs (374 atoms): 189 to 308 s each on 16 vCPUs (AMD EPYC, Intel Xeon)."]}